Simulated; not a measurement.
{"material": "amorphous SiO₂/largely crystalline HfO₂ with an oxide layer of 75% Ra and 25% Dy", "family": "dipole layers between amorphous silica and largely crystalline hafnia", "design": {"dopant": "Ra", "codopant": "Dy", "share": 25}, "added_cations_1e14_per_cm2": {"Dy": 1.81, "Ra": 5.44}, "method": "Learned potentials made this structure. NEP89 quenched the two films, and PET-MAD relaxed them, and then, with every mass set to 25 u, melted the middle of the stack at 5000 K, held it at 3200 K for 4.5 ps, cooled it to 1400 K in 9 ps and then to 100 K, and relaxed it. r²SCAN in our DFT code at 500 eV (PAW, Γ point, dipole correction) then relaxed it for up to 12 steps, towards 0.12 eV/Å. Atoms tagged 0 stayed where the potentials put them, and those tagged 2 moved as one body. The undoped stacks' and crystalline oxides' values were calculated beforehand in our DFT code, with the same PAW files. A threshold shift is the vacuum step of a blank, which is the same stack with a layer of HfO₂, less this stack's. The learned potential is poor for open 4f shells, so it melted Y in place of Dy, and only the DFT relaxation tells the two apart. There Dy is trivalent, with its 4f electrons held in the core, so their levels are left out of the gap.", "check_against_measurements": "This method missed its check: for six elements, differences between mean shifts were 0.32 V off, where 0.25 was allowed and predicting no change gives 0.44. That supports a large change's direction, and not its size. The other quantities are unchecked. Measured with Dy alone, in other stacks: about −0.25 V from a 1 nm cap, of which an unknown share reached the interface (Van Elshocht et al., Journal of Vacuum Science and Technology B 27, 209, 2009). No measured shift was compared for Ra.", "limits": "There is no silicon channel, gate metal or fixed charge, and the layer was put at the interface by hand. The potentials have no explicit long-range electrostatics. PET-MAD's energies favour large dipoles more than r²SCAN's do, so it probably exaggerates differences between layers. The slab's free faces can set its gap. The melt's height is fixed by an assumed volume for each oxide, which the added thickness mostly repeats.", "note": "This is one small glass. Its step scatters from glass to glass by 0.6 to 1.2 V, depending on the layer, so only the mean of many is a prediction. A state's shares are as our DFT code divides it among the atoms, and another division would give other shares.", "caution": "Some of these results are doubtful; see the notes after them.", "zero_of_the_shifts": "The blank only adds HfO₂ to HfO₂, which should shift nothing, yet its vacuum step lies 0.26 ± 0.05 V from that of the stack with no layer, for an unknown cause. So the zero of these shifts is unsure by about that much, and those from the blank were mostly more negative than the measured ones.", "threshold_shift_of_all_cells_V": {"mean": -1.025, "standard_error": 0.08, "cells": 124, "mean_from_the_stack_with_no_layer": -0.768}, "r2SCAN": {"vacuum_step_hafnia_less_silica_eV": -0.185, "slab_gap_eV": 3.67, "highest_filled_state_shares": {"O": 0.95, "Si": 0.0, "Hf": 0.04, "Dy": 0.0, "Ra": 0.01}, "lowest_empty_state_shares": {"O": 0.65, "Si": 0.23, "Hf": 0.05, "Dy": 0.01, "Ra": 0.07}, "threshold_shift_V": -1.644, "largest_force_left_eV_per_angstrom": 0.072, "dopants": {"Dy": {"effective_coordination_number": 5.47, "oxygen_bond_angstrom": 2.271, "share_of_its_oxygens_on_Si": 0.73, "share_of_its_oxygens_on_Hf": 0.36}, "Ra": {"effective_coordination_number": 5.88, "oxygen_bond_angstrom": 2.803, "share_of_its_oxygens_on_Si": 0.46, "share_of_its_oxygens_on_Hf": 0.62}}, "Si_O_Si_bridges": 42, "oxygens_on_one_Si": 12, "O_O_bonds": 0}, "structure_from_the_learned_potentials": {"cell_angstrom": [10.5, 10.5, 30.0], "elements": "O O Si O O Si O O O O Si Si O Si O O Si Si Si O Si O O O Si Si O O O O Si Si O O O O Si O O O O O Si O Si Si O Si O O O O Si O O O O O O O O Si O Si Si Si O O Si O O O O O Hf O O O O O O Hf Hf Hf Hf O Hf Hf O O O O O O O Hf O Hf O O O O O O Hf O Hf Hf O O Hf O Hf O O O O O Hf Hf Hf O O Hf O O O Hf O O O Hf Hf O O Hf O O O O Hf Hf O O O Dy O Ra O Ra Ra O Ra O Ra O Ra O Dy O O", "tags": "10011100110111100111001010010100011010000001010000110001011001111111010121122121211112211111222221211221122211222122111111112222111221221211222211111111111111111", "positions_angstrom": [[4.643, 9.762, 11.81], [4.109, 6.675, 7.46], [1.584, 4.051, 7.983], [0.562, 2.814, 11.408], [10.352, 1.397, 13.671], [1.357, 4.221, 11.149], [2.352, 7.379, 5.706], [8.678, 5.124, 7.6], [6.414, 3.938, 11.167], [1.753, 4.259, 9.57], [1.629, 8.667, 6.427], [0.699, 9.963, 11.338], [1.301, 9.663, 12.794], [1.855, 8.809, 9.584], [1.887, 3.06, 14.198], [1.655, 8.47, 8.053], [7.398, 9.168, 8.516], [6.034, 10.256, 12.515], [7.002, 2.776, 12.213], [5.127, 8.242, 16.614], [3.836, 0.393, 6.285], [2.869, 3.189, 7.515], [0.577, 8.437, 10.629], [0.127, 3.354, 7.819], [4.078, 8.206, 11.542], [7.943, 5.652, 6.236], [7.91, 9.407, 5.416], [7.052, 8.904, 12.397], [6.96, 10.434, 7.596], [1.819, 8.423, 16.243], [5.672, 6.67, 7.879], [6.789, 10.482, 5.975], [5.194, 10.15, 5.735], [3.21, 8.169, 10.167], [4.035, 4.295, 14.06], [5.534, 3.272, 6.641], [9.999, 1.87, 12.199], [0.074, 8.82, 5.939], [6.182, 8.06, 8.575], [6.534, 6.389, 6.548], [7.602, 4.289, 5.364], [2.514, 9.981, 6.033], [3.943, 3.288, 6.285], [6.061, 10.434, 14.114], [9.007, 8.393, 6.142], [6.781, 3.046, 15.346], [3.984, 0.674, 7.89], [2.973, 6.073, 6.454], [8.116, 2.613, 7.266], [3.692, 1.853, 5.531], [9.948, 0.467, 11.298], [5.447, 7.414, 11.152], [9.042, 3.619, 8.114], [3.614, 4.779, 5.631], [7.008, 1.477, 5.33], [5.448, 2.074, 15.659], [8.846, 6.849, 5.589], [1.801, 10.391, 10.135], [7.633, 6.412, 10.694], [8.65, 8.45, 7.74], [5.913, 5.393, 8.848], [5.289, 0.447, 15.492], [6.387, 1.246, 11.882], [6.991, 7.92, 11.01], [3.181, 3.207, 13.18], [7.089, 4.958, 10.012], [6.668, 3.312, 13.697], [8.334, 3.92, 9.59], [7.038, 2.917, 6.1], [7.654, 9.15, 10.109], [1.665, 5.462, 7.205], [8.152, 2.347, 15.732], [0.469, 5.985, 24.663], [2.854, 3.953, 11.77], [2.891, 4.377, 20.525], [8.109, 7.726, 22.654], [5.389, 0.731, 22.849], [4.462, 7.633, 19.03], [8.154, 2.474, 24.609], [3.224, 9.714, 18.21], [0.464, 2.485, 24.668], [5.336, 9.536, 18.172], [2.948, 7.83, 20.511], [1.212, 9.86, 17.789], [3.395, 7.547, 17.274], [0.462, 9.488, 24.67], [6.862, 4.226, 24.236], [8.958, 8.734, 19.294], [9.47, 9.569, 21.028], [4.301, 9.529, 20.928], [9.963, 8.448, 17.488], [1.664, 6.191, 20.845], [8.109, 4.223, 22.651], [8.154, 9.471, 24.615], [5.388, 4.231, 22.846], [1.611, 7.736, 24.24], [0.139, 0.733, 22.852], [3.323, 0.634, 20.139], [2.859, 7.742, 22.654], [3.803, 2.473, 20.954], [6.311, 10.469, 16.668], [8.109, 0.722, 22.656], [5.388, 7.734, 22.848], [3.345, 7.536, 12.774], [0.493, 5.984, 19.232], [0.137, 7.735, 22.854], [4.273, 2.481, 23.135], [6.86, 7.726, 24.239], [7.058, 9.136, 19.148], [9.236, 6.79, 19.771], [1.609, 0.736, 24.244], [8.158, 5.97, 24.609], [9.525, 2.48, 23.138], [9.655, 2.219, 20.962], [5.712, 2.479, 24.663], [2.905, 9.487, 24.614], [4.127, 6.01, 21.069], [4.138, 4.416, 18.966], [0.27, 7.148, 16.03], [4.947, 3.09, 17.751], [2.635, 4.488, 15.53], [3.607, 1.696, 12.915], [1.731, 9.587, 20.495], [0.225, 0.625, 20.582], [2.86, 4.234, 22.65], [2.91, 5.986, 24.604], [2.907, 2.489, 24.612], [9.527, 5.98, 23.137], [1.417, 5.993, 14.792], [0.822, 0.516, 16.289], [2.995, 3.143, 16.872], [9.523, 9.482, 23.141], [6.858, 0.726, 24.241], [1.626, 1.228, 19.173], [5.716, 5.979, 24.66], [4.277, 5.982, 23.132], [9.894, 7.759, 14.402], [0.139, 4.23, 22.852], [1.182, 4.132, 19.466], [4.836, 1.118, 18.742], [1.614, 4.233, 24.238], [4.272, 9.483, 23.139], [5.712, 9.479, 24.667], [2.86, 0.74, 22.657], [9.892, 0.077, 18.772], [2.017, 0.738, 14.357], [0.19, 5.52, 17.238], [8.804, 10.234, 15.096], [8.576, 2.61, 12.066], [5.664, 6.414, 14.553], [3.922, 1.751, 9.991], [3.785, 5.889, 16.35], [6.435, 5.77, 19.84], [6.628, 3.37, 18.751], [10.303, 2.812, 17.468], [0.682, 5.527, 11.709], [7.07, 1.514, 20.398], [1.802, 7.463, 18.687], [1.109, 7.21, 12.943], [6.221, 4.308, 16.195], [3.77, 0.061, 15.438]]}, "structure_after_r2SCAN": {"cell_angstrom": [10.5, 10.5, 30.0], "elements": "O O Si O O Si O O O O Si Si O Si O O Si Si Si O Si O O O Si Si O O O O Si Si O O O O Si O O O O O Si O Si Si O Si O O O O Si O O O O O O O O Si O Si Si Si O O Si O O O O O Hf O O O O O O Hf Hf Hf Hf O Hf Hf O O O O O O O Hf O Hf O O O O O O Hf O Hf Hf O O Hf O Hf O O O O O Hf Hf Hf O O Hf O O O Hf O O O Hf Hf O O Hf O O O O Hf Hf O O O Dy O Ra O Ra Ra O Ra O Ra O Ra O Dy O O", "tags": "10011100110111100111001010010100011010000001010000110001011001111111010121122121211112211111222221211221122211222122111111112222111221221211222211111111111111111", "positions_angstrom": [[4.682, 9.856, 11.749], [4.109, 6.675, 7.46], [1.584, 4.051, 7.983], [0.522, 2.955, 11.448], [10.302, 1.394, 13.621], [1.331, 4.336, 11.139], [2.352, 7.379, 5.706], [8.678, 5.124, 7.6], [6.388, 3.973, 11.141], [1.794, 4.227, 9.565], [1.629, 8.667, 6.427], [0.713, 10.113, 11.264], [1.355, 9.813, 12.694], [1.873, 8.921, 9.556], [1.721, 3.135, 14.274], [1.655, 8.47, 8.053], [7.398, 9.168, 8.516], [6.066, 10.324, 12.477], [6.975, 2.834, 12.211], [5.072, 8.229, 16.554], [3.836, 0.393, 6.285], [2.869, 3.189, 7.515], [0.579, 8.578, 10.57], [0.127, 3.354, 7.819], [4.102, 8.31, 11.501], [7.943, 5.652, 6.236], [7.91, 9.407, 5.416], [7.064, 8.961, 12.384], [6.96, 10.434, 7.596], [1.83, 8.442, 16.195], [5.672, 6.67, 7.879], [6.789, 10.482, 5.975], [5.194, 10.15, 5.735], [3.232, 8.29, 10.127], [3.865, 4.347, 14.22], [5.534, 3.272, 6.641], [9.972, 1.958, 12.183], [0.074, 8.82, 5.939], [6.182, 8.06, 8.575], [6.534, 6.389, 6.548], [7.602, 4.289, 5.364], [2.514, 9.981, 6.033], [3.943, 3.288, 6.285], [6.103, 10.573, 14.056], [9.007, 8.393, 6.142], [6.727, 3.087, 15.323], [3.984, 0.674, 7.89], [2.973, 6.073, 6.454], [8.116, 2.613, 7.266], [3.692, 1.853, 5.531], [9.959, 0.613, 11.185], [5.454, 7.479, 11.127], [9.042, 3.619, 8.114], [3.614, 4.779, 5.631], [7.008, 1.477, 5.33], [5.423, 2.091, 15.658], [8.846, 6.849, 5.589], [1.809, 10.515, 10.039], [7.633, 6.442, 10.692], [8.65, 8.45, 7.74], [5.913, 5.393, 8.848], [5.268, 0.474, 15.431], [6.396, 1.309, 11.816], [7.002, 7.959, 11.018], [3.036, 3.337, 13.285], [7.092, 4.984, 10.02], [6.581, 3.381, 13.675], [8.326, 3.937, 9.579], [7.038, 2.917, 6.1], [7.671, 9.172, 10.095], [1.665, 5.462, 7.205], [8.116, 2.417, 15.674], [0.396, 5.93, 24.634], [2.778, 4.123, 11.866], [2.864, 4.329, 20.479], [8.036, 7.671, 22.625], [5.316, 0.676, 22.82], [4.445, 7.627, 19.005], [8.08, 2.419, 24.579], [3.202, 9.723, 18.183], [0.39, 2.43, 24.639], [5.322, 9.51, 18.11], [2.931, 7.786, 20.475], [1.194, 9.822, 17.763], [3.38, 7.536, 17.255], [0.389, 9.433, 24.64], [6.788, 4.171, 24.206], [8.943, 8.635, 19.219], [9.399, 9.47, 20.98], [4.239, 9.498, 20.917], [9.945, 8.333, 17.4], [1.611, 6.15, 20.734], [8.036, 4.168, 22.621], [8.08, 9.416, 24.585], [5.315, 4.176, 22.816], [1.538, 7.681, 24.211], [0.065, 0.678, 22.823], [3.295, 0.594, 20.065], [2.786, 7.687, 22.624], [3.736, 2.42, 20.926], [6.278, 10.441, 16.595], [8.036, 0.668, 22.627], [5.315, 7.679, 22.818], [3.361, 7.649, 12.726], [0.541, 5.943, 19.081], [0.063, 7.68, 22.824], [4.2, 2.426, 23.106], [6.786, 7.671, 24.209], [7.06, 9.035, 19.029], [9.235, 6.655, 19.589], [1.536, 0.681, 24.214], [8.085, 5.915, 24.58], [9.451, 2.425, 23.108], [9.62, 2.146, 20.91], [5.639, 2.424, 24.634], [2.831, 9.432, 24.584], [4.058, 5.974, 21.054], [4.127, 4.4, 18.96], [0.339, 7.171, 15.86], [4.964, 3.101, 17.721], [2.36, 4.511, 15.731], [3.469, 1.839, 12.926], [1.698, 9.534, 20.475], [0.173, 0.527, 20.573], [2.787, 4.179, 22.62], [2.836, 5.931, 24.575], [2.834, 2.434, 24.582], [9.453, 5.925, 23.107], [1.48, 6.129, 14.573], [0.78, 0.516, 16.299], [2.98, 3.097, 16.889], [9.449, 9.428, 23.111], [6.785, 0.671, 24.211], [1.557, 1.165, 19.168], [5.643, 5.924, 24.63], [4.203, 5.928, 23.102], [9.968, 7.889, 14.285], [0.065, 4.176, 22.822], [1.161, 4.088, 19.392], [4.835, 1.08, 18.706], [1.541, 4.178, 24.209], [4.199, 9.428, 23.109], [5.638, 9.424, 24.637], [2.786, 0.685, 22.627], [9.85, -0.024, 18.735], [1.946, 0.818, 14.366], [0.593, 5.401, 16.99], [8.774, 10.289, 15.172], [8.551, 2.71, 12.083], [5.433, 6.353, 14.46], [3.914, 1.885, 10.07], [3.658, 5.852, 16.393], [6.419, 5.727, 19.904], [6.62, 3.325, 18.765], [10.162, 2.683, 17.607], [0.638, 5.695, 11.519], [7.034, 1.374, 20.357], [1.774, 7.51, 18.657], [1.124, 7.342, 12.811], [6.18, 4.33, 16.199], [3.76, 0.058, 15.34]]}, "notes_on_the_results": {"known_limit": "Where our DFT code holds a lanthanide's 4f shell in the core, it uses pslibrary's PAW files with an added f projector. That projector was set by agreement with VASP, so a repeat in VASP isn't wholly independent. "}, "run_times": ["melt and quench of 2 cells with the learned potential PET-MAD, 64 runs (161 atoms): 2,037 to 5,938 s each on 4 vCPUs (AMD EPYC, Intel Xeon).", "r²SCAN relaxation in our DFT code, 127 runs (161 atoms): 320 to 2,757 s each on 16 vCPUs (AMD EPYC, Intel Xeon).", "HSE06 single point in our DFT code, 4 runs (161 atoms): 553 to 1,303 s each on 16 vCPUs (AMD EPYC, Intel Xeon)."]}